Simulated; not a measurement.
{"material": "amorphous Al₀.₇Ga₀.₃O₁.₅ on GaN", "family": "amorphous insulators on GaN and silicon carbide", "design": {"channel": "GaN", "host": "Al", "guest": "Ga", "share": 0.3, "nitrogen": 0}, "what": "one periodic stack of amorphous Al₀.₇Ga₀.₃O₁.₅ and GaN(0001), with two interfaces", "formula": "Al35Ga135H18N120O84", "method": "Quenched from the melt with the learned potential PET-MAD, and partly relaxed in r²SCAN with the channel's inner planes held. The barriers use this stack's line-up, HSE06 edges for the channel, and dielectric-dependent PBE0 edges for the vibrating glass. The channel is two mirrored halves, whose backs are capped with hydrogen and face each other across a gap.", "check_against_measurements": {"summary": "Barriers for holes were compared with 18 photoemission values from three groups, mostly of simple oxides on GaN. A change of insulator within one group's values was 0.63 eV off, against 1.03 eV for predicting no change, but among the metal oxides alone it was hardly better than predicting no change. Barriers for electrons failed the same check (1.6 eV off, no better than no change), and oxynitrides, the interface's own dipole and the other properties are unchecked.", "properties": {"barrier for holes": {"bar": "missed, with an error in a change of 0.63 eV, where 0.5 was allowed and predicting no change gives 1.03", "least_change_taken_as_resolved": "0.65 eV"}}, "failed": {"barrier for electrons": "an error in a change of 1.63 eV, against a bar of 0.50 and 1.60 for predicting no change"}}, "known_limit": "Against 12 measured cases on GaN and SiC, ten of this method's conduction edges were within about 0.8 eV, as often high as low. MgO's was about 3 eV too low, and that of an oxide of Al and Ti 1.5 eV too high. So a change in the barrier for electrons between insulators was no better than predicting none.", "caveats": ["By our own rule, a cell is partly crystallised if its cations' strongest Bragg peak is over half a perfect crystal's. Glassy ones have 0.15 to 0.4 of it, and some lie between.", "The hybrid's gaps of these glasses can miss those of real films by about 2 eV either way. Silica's is 9.9 eV against a measured 8.9 (Afanas'ev and Stesmans, 2000), and MgO's barriers on GaN are 2.3 eV for holes and 0.1 for electrons, against a measured 1.2 and 2.8 (Supardan and colleagues, 2019)."], "against_photoemission": "This very pair wasn't compared. In the check's Al₂O₃ on GaN, the insulator's conduction edge over the channel's valence edge is 0.13 eV above the median of 3 series of measurements (whose values span 0.8 eV), and the barrier for holes is within 0.1 eV of the median of 2 series of measurements (whose values span 0.8 eV). This design may miss by another amount.", "quench_ps": 13.8, "partly_crystallised": false, "strongest_bragg_peak_of_the_cations": 0.194, "barriers_ev": {"electrons": 1.579, "holes": 1.476}, "r2scan_gap_at_one_k_point_ev": 2.034, "largest_force_left_ev_angstrom": 0.054, "structure_from_learned_potential": {"lattice_angstrom": [[9.567, 5.524, 0.0], [-9.567, 5.524, 0.0], [0.0, 0.0, 45.695]], "sites_fractional": [["Ga", 0.0025, 0.5051, 0.6119], ["Ga", 0.1703, 0.8403, 0.6105], ["Ga", 0.9963, 0.0042, 0.6143], ["Ga", 0.1653, 0.3381, 0.6164], ["Ga", 0.3391, 0.6722, 0.6164], ["Ga", 0.33, 0.1794, 0.6139], ["Ga", 0.5036, 0.4993, 0.6201], ["Ga", 0.6608, 0.8377, 0.6135], ["Ga", 0.4973, 0.0043, 0.6122], ["Ga", 0.6663, 0.3361, 0.6152], ["Ga", 0.8347, 0.6715, 0.611], ["Ga", 0.831, 0.1656, 0.6135], ["N", 0.1715, 0.671, 0.5995], ["N", 0.3333, 0.0119, 0.5996], ["N", 0.1591, 0.1705, 0.5996], ["N", 0.3369, 0.5007, 0.6031], ["N", 0.4977, 0.8383, 0.5986], ["N", 0.5038, 0.34, 0.6008], ["N", 0.6633, 0.6688, 0.6016], ["N", 0.8303, 0.9998, 0.5993], ["N", 0.6664, 0.1707, 0.6001], ["N", 0.833, 0.5018, 0.5997], ["N", 0.0015, 0.8404, 0.5991], ["N", 0.9984, 0.3356, 0.6004], ["Ga", 0.1684, 0.667, 0.557], ["Ga", 0.334, 0.0026, 0.5568], ["Ga", 0.1653, 0.1672, 0.5574], ["Ga", 0.3345, 0.4998, 0.5591], ["Ga", 0.4994, 0.8334, 0.5569], ["Ga", 0.5009, 0.3352, 0.5581], ["Ga", 0.6643, 0.666, 0.558], ["Ga", 0.833, 0.9997, 0.5571], ["Ga", 0.6669, 0.1675, 0.5573], ["Ga", 0.8328, 0.4992, 0.5569], ["Ga", 0.0002, 0.8351, 0.5566], ["Ga", 0.0004, 0.333, 0.5574], ["N", 0.0, 0.5, 0.5432], ["N", 0.1667, 0.8333, 0.5432], ["N", 0.0, 0.0, 0.5432], ["N", 0.1667, 0.3333, 0.5432], ["N", 0.3333, 0.6667, 0.5432], ["N", 0.3333, 0.1667, 0.5432], ["N", 0.5, 0.5, 0.5432], ["N", 0.6667, 0.8333, 0.5432], ["N", 0.5, 0.0, 0.5432], ["N", 0.6667, 0.3333, 0.5432], ["N", 0.8333, 0.6667, 0.5432], ["N", 0.8333, 0.1667, 0.5432], ["Ga", 0.0, 0.5, 0.5003], ["Ga", 0.1667, 0.8333, 0.5003], ["Ga", 0.0, 0.0, 0.5003], ["Ga", 0.1667, 0.3333, 0.5003], ["Ga", 0.3333, 0.6667, 0.5003], ["Ga", 0.3333, 0.1667, 0.5003], ["Ga", 0.5, 0.5, 0.5003], ["Ga", 0.6667, 0.8333, 0.5003], ["Ga", 0.5, 0.0, 0.5003], ["Ga", 0.6667, 0.3333, 0.5003], ["Ga", 0.8333, 0.6667, 0.5003], ["Ga", 0.8333, 0.1667, 0.5003], ["N", 0.1667, 0.6667, 0.4863], ["N", 0.3333, 1.0, 0.4863], ["N", 0.1667, 0.1667, 0.4863], ["N", 0.3333, 0.5, 0.4863], ["N", 0.5, 0.8333, 0.4863], ["N", 0.5, 0.3333, 0.4863], ["N", 0.6667, 0.6667, 0.4863], ["N", 0.8333, 1.0, 0.4863], ["N", 0.6667, 0.1667, 0.4863], ["N", 0.8333, 0.5, 0.4863], ["N", 0.0, 0.8333, 0.4863], ["N", 1.0, 0.3333, 0.4863], ["Ga", 0.1667, 0.6667, 0.4435], ["Ga", 0.3333, 1.0, 0.4435], ["Ga", 0.1667, 0.1667, 0.4435], ["Ga", 0.3333, 0.5, 0.4435], ["Ga", 0.5, 0.8333, 0.4435], ["Ga", 0.5, 0.3333, 0.4435], ["Ga", 0.6667, 0.6667, 0.4435], ["Ga", 0.8333, 1.0, 0.4435], ["Ga", 0.6667, 0.1667, 0.4435], ["Ga", 0.8333, 0.5, 0.4435], ["Ga", 0.0, 0.8333, 0.4435], ["Ga", 1.0, 0.3333, 0.4435], ["N", 0.0, 0.5, 0.4295], ["N", 0.1667, 0.8333, 0.4295], ["N", 0.0, 0.0, 0.4295], ["N", 0.1667, 0.3333, 0.4295], ["N", 0.3333, 0.6667, 0.4295], ["N", 0.3333, 0.1667, 0.4295], ["N", 0.5, 0.5, 0.4295], ["N", 0.6667, 0.8333, 0.4295], ["N", 0.5, 0.0, 0.4295], ["N", 0.6667, 0.3333, 0.4295], ["N", 0.8333, 0.6667, 0.4295], ["N", 0.8333, 0.1667, 0.4295], ["Ga", 0.0, 0.5, 0.3867], ["Ga", 0.1667, 0.8333, 0.3867], ["Ga", 0.0, 0.0, 0.3867], ["Ga", 0.1667, 0.3333, 0.3867], ["Ga", 0.3333, 0.6667, 0.3867], ["Ga", 0.3333, 0.1667, 0.3867], ["Ga", 0.5, 0.5, 0.3867], ["Ga", 0.6667, 0.8333, 0.3867], ["Ga", 0.5, 0.0, 0.3867], ["Ga", 0.6667, 0.3333, 0.3867], ["Ga", 0.8333, 0.6667, 0.3867], ["Ga", 0.8333, 0.1667, 0.3867], ["N", 0.1667, 0.6667, 0.3727], ["N", 0.3333, 1.0, 0.3727], ["N", 0.1667, 0.1667, 0.3727], ["N", 0.3333, 0.5, 0.3727], ["N", 0.5, 0.8333, 0.3727], ["N", 0.5, 0.3333, 0.3727], ["N", 0.6667, 0.6667, 0.3727], ["N", 0.8333, 1.0, 0.3727], ["N", 0.6667, 0.1667, 0.3727], ["N", 0.8333, 0.5, 0.3727], ["N", 0.0, 0.8333, 0.3727], ["N", 1.0, 0.3333, 0.3727], ["H", 0.3333, 1.0, 0.3503], ["H", 0.1667, 0.1667, 0.3503], ["H", 0.3333, 0.5, 0.3503], ["H", 0.5, 0.8333, 0.3503], ["H", 0.6667, 0.6667, 0.3503], ["H", 0.6667, 0.1667, 0.3503], ["H", 0.8333, 0.5, 0.3503], ["H", 0.0, 0.8333, 0.3503], ["H", 1.0, 0.3333, 0.3503], ["Ga", 0.9988, 0.4963, 0.0011], ["Ga", 0.1712, 0.8279, 0.0027], ["Ga", 0.0016, 0.9957, 0.0014], ["Ga", 0.1693, 0.3327, 0.9974], ["Ga", 0.3319, 0.6628, 0.9991], ["Ga", 0.337, 0.1618, 0.0024], ["Ga", 0.4945, 0.4889, 0.9972], ["Ga", 0.6684, 0.83, 0.0005], ["Ga", 0.5065, 0.9958, 0.9991], ["Ga", 0.6649, 0.3311, 0.0017], ["Ga", 0.8344, 0.6631, 0.0028], ["Ga", 0.836, 0.1659, 0.0009], ["N", 0.1644, 0.6597, 0.015], ["N", 0.3398, 0.9961, 0.015], ["N", 0.1683, 0.1656, 0.0129], ["N", 0.3337, 0.496, 0.0127], ["N", 0.5007, 0.8265, 0.0142], ["N", 0.4987, 0.3301, 0.015], ["N", 0.6623, 0.6587, 0.0127], ["N", 0.8357, 0.9981, 0.0145], ["N", 0.6701, 0.1672, 0.0142], ["N", 0.8331, 0.4967, 0.0151], ["N", 0.0025, 0.8297, 0.0154], ["N", 0.004, 0.3314, 0.0135], ["Ga", 0.1667, 0.6655, 0.0573], ["Ga", 0.335, 0.9997, 0.0573], ["Ga", 0.1669, 0.1675, 0.0565], ["Ga", 0.3336, 0.4995, 0.0558], ["Ga", 0.4997, 0.8323, 0.0566], ["Ga", 0.5001, 0.3339, 0.0573], ["Ga", 0.6648, 0.665, 0.0564], ["Ga", 0.8334, 0.9997, 0.0571], ["Ga", 0.6668, 0.1665, 0.0569], ["Ga", 0.8335, 0.4994, 0.0575], ["Ga", 0.0006, 0.8331, 0.0577], ["Ga", 0.0012, 0.3331, 0.0566], ["N", 0.0, 0.5, 0.0708], ["N", 0.1667, 0.8333, 0.0708], ["N", 0.0, 0.0, 0.0708], ["N", 0.1667, 0.3333, 0.0708], ["N", 0.3333, 0.6667, 0.0708], ["N", 0.3333, 0.1667, 0.0708], ["N", 0.5, 0.5, 0.0708], ["N", 0.6667, 0.8333, 0.0708], ["N", 0.5, 0.0, 0.0708], ["N", 0.6667, 0.3333, 0.0708], ["N", 0.8333, 0.6667, 0.0708], ["N", 0.8333, 0.1667, 0.0708], ["Ga", 0.0, 0.5, 0.1137], ["Ga", 0.1667, 0.8333, 0.1137], ["Ga", 0.0, 0.0, 0.1137], ["Ga", 0.1667, 0.3333, 0.1137], ["Ga", 0.3333, 0.6667, 0.1137], ["Ga", 0.3333, 0.1667, 0.1137], ["Ga", 0.5, 0.5, 0.1137], ["Ga", 0.6667, 0.8333, 0.1137], ["Ga", 0.5, 0.0, 0.1137], ["Ga", 0.6667, 0.3333, 0.1137], ["Ga", 0.8333, 0.6667, 0.1137], ["Ga", 0.8333, 0.1667, 0.1137], ["N", 0.1667, 0.6667, 0.1277], ["N", 0.3333, 1.0, 0.1277], ["N", 0.1667, 0.1667, 0.1277], ["N", 0.3333, 0.5, 0.1277], ["N", 0.5, 0.8333, 0.1277], ["N", 0.5, 0.3333, 0.1277], ["N", 0.6667, 0.6667, 0.1277], ["N", 0.8333, 1.0, 0.1277], ["N", 0.6667, 0.1667, 0.1277], ["N", 0.8333, 0.5, 0.1277], ["N", 0.0, 0.8333, 0.1277], ["N", 1.0, 0.3333, 0.1277], ["Ga", 0.1667, 0.6667, 0.1705], ["Ga", 0.3333, 1.0, 0.1705], ["Ga", 0.1667, 0.1667, 0.1705], ["Ga", 0.3333, 0.5, 0.1705], ["Ga", 0.5, 0.8333, 0.1705], ["Ga", 0.5, 0.3333, 0.1705], ["Ga", 0.6667, 0.6667, 0.1705], ["Ga", 0.8333, 1.0, 0.1705], ["Ga", 0.6667, 0.1667, 0.1705], ["Ga", 0.8333, 0.5, 0.1705], ["Ga", 0.0, 0.8333, 0.1705], ["Ga", 1.0, 0.3333, 0.1705], ["N", 0.0, 0.5, 0.1845], ["N", 0.1667, 0.8333, 0.1845], ["N", 0.0, 0.0, 0.1845], ["N", 0.1667, 0.3333, 0.1845], ["N", 0.3333, 0.6667, 0.1845], ["N", 0.3333, 0.1667, 0.1845], ["N", 0.5, 0.5, 0.1845], ["N", 0.6667, 0.8333, 0.1845], ["N", 0.5, 0.0, 0.1845], ["N", 0.6667, 0.3333, 0.1845], ["N", 0.8333, 0.6667, 0.1845], ["N", 0.8333, 0.1667, 0.1845], ["Ga", 0.0, 0.5, 0.2274], ["Ga", 0.1667, 0.8333, 0.2274], ["Ga", 0.0, 0.0, 0.2274], ["Ga", 0.1667, 0.3333, 0.2274], ["Ga", 0.3333, 0.6667, 0.2274], ["Ga", 0.3333, 0.1667, 0.2274], ["Ga", 0.5, 0.5, 0.2274], ["Ga", 0.6667, 0.8333, 0.2274], ["Ga", 0.5, 0.0, 0.2274], ["Ga", 0.6667, 0.3333, 0.2274], ["Ga", 0.8333, 0.6667, 0.2274], ["Ga", 0.8333, 0.1667, 0.2274], ["N", 0.1667, 0.6667, 0.2414], ["N", 0.3333, 1.0, 0.2414], ["N", 0.1667, 0.1667, 0.2414], ["N", 0.3333, 0.5, 0.2414], ["N", 0.5, 0.8333, 0.2414], ["N", 0.5, 0.3333, 0.2414], ["N", 0.6667, 0.6667, 0.2414], ["N", 0.8333, 1.0, 0.2414], ["N", 0.6667, 0.1667, 0.2414], ["N", 0.8333, 0.5, 0.2414], ["N", 0.0, 0.8333, 0.2414], ["N", 1.0, 0.3333, 0.2414], ["H", 0.3333, 1.0, 0.2637], ["H", 0.1667, 0.1667, 0.2637], ["H", 0.3333, 0.5, 0.2637], ["H", 0.5, 0.8333, 0.2637], ["H", 0.6667, 0.6667, 0.2637], ["H", 0.6667, 0.1667, 0.2637], ["H", 0.8333, 0.5, 0.2637], ["H", 0.0, 0.8333, 0.2637], ["H", 1.0, 0.3333, 0.2637], ["O", 0.5873, 0.541, 0.7689], ["O", 0.4623, 0.3675, 0.7155], ["O", 0.2314, 0.1416, 0.8539], ["O", 0.4542, 0.4294, 0.9578], ["Al", 0.8105, 0.0152, 0.879], ["Al", 0.3727, 0.1934, 0.878], ["Al", 0.2573, 0.749, 0.9382], ["O", 0.7646, 0.2235, 0.7493], ["Ga", 0.1472, 0.9626, 0.833], ["Ga", 0.7249, 0.6576, 0.6762], ["Al", 0.3325, 0.1823, 0.7187], ["O", 0.3172, 0.2434, 0.6501], ["Al", 0.8468, 0.8967, 0.729], ["Al", 0.1127, 0.6573, 0.782], ["Al", 0.7216, 0.715, 0.7685], ["O", 0.3005, 0.6523, 0.9604], ["O", 0.6489, 0.1409, 0.8673], ["Al", 0.1634, 0.3777, 0.7822], ["O", 0.6989, 0.0062, 0.9082], ["O", 0.5899, 0.218, 0.7051], ["Al", 0.6096, 0.7519, 0.8262], ["O", 0.869, 0.6844, 0.651], ["O", 0.5084, 0.7658, 0.7957], ["Al", 0.89, 0.6206, 0.7272], ["Al", 0.9355, 0.3768, 0.7335], ["Ga", 0.6951, 0.3249, 0.8844], ["Ga", 0.0078, 0.9121, 0.8897], ["O", 0.2395, 0.0112, 0.7989], ["O", 0.1543, 0.3372, 0.9555], ["O", 0.8879, 0.1707, 0.8541], ["Ga", 0.2808, 0.1937, 0.7856], ["O", 0.5674, 0.2109, 0.9155], ["O", 0.3719, 0.2846, 0.9111], ["Al", 0.1848, 0.9882, 0.9492], ["O", 0.1692, 0.9689, 0.9123], ["O", 0.1269, 0.5104, 0.7107], ["Ga", 0.9895, 0.3293, 0.9419], ["O", 0.1174, 0.6958, 0.9113], ["O", 0.8966, 0.0603, 0.7099], ["O", 0.7894, 0.824, 0.6934], ["Ga", 0.1964, 0.6978, 0.7159], ["Al", 0.517, 0.7968, 0.757], ["O", 0.7677, 0.7994, 0.8022], ["O", 0.3195, 0.5314, 0.9042], ["Al", 0.7022, 0.0015, 0.946], ["Al", 0.0521, 0.423, 0.6772], ["O", 0.3726, 0.8702, 0.9118], ["Al", 0.8512, 0.8173, 0.9459], ["O", 0.3824, 0.6652, 0.8453], ["O", 0.5564, 0.9914, 0.9619], ["O", 0.2006, 0.55, 0.7903], ["O", 0.1827, 0.2054, 0.7108], ["O", 0.8517, 0.1617, 0.9596], ["Al", 0.792, 0.213, 0.7864], ["O", 0.8035, 0.0683, 0.7988], ["O", 0.1449, 0.2392, 0.8053], ["O", 0.9708, 0.3645, 0.9041], ["O", 0.2973, 0.3573, 0.763], ["O", 0.6645, 0.322, 0.656], ["Ga", 0.0375, 0.168, 0.735], ["Al", 0.5735, 0.4766, 0.8056], ["Al", 0.0899, 0.1738, 0.8452], ["O", 0.9871, 0.0312, 0.6551], ["Ga", 0.3208, 0.4126, 0.9295], ["O", 0.9995, 0.9979, 0.827], ["O", 0.4317, 0.6356, 0.7385], ["O", 0.3787, 0.6923, 0.6547], ["O", 0.3389, 0.1406, 0.9616], ["O", 0.5655, 0.5816, 0.8313], ["O", 0.1519, 0.3481, 0.8582], ["O", 0.888, 0.3236, 0.6964], ["O", 0.2805, 0.8069, 0.8], ["Al", 0.0173, 0.6853, 0.6644], ["O", 0.725, 0.8595, 0.9604], ["O", 0.8586, 0.7444, 0.7447], ["Al", 0.9918, 0.3526, 0.8629], ["O", 0.5423, 0.3084, 0.8621], ["O", 0.9732, 0.0125, 0.7597], ["O", 0.6266, 0.1438, 0.808], ["O", 0.9513, 0.4643, 0.9609], ["O", 0.1242, 0.3341, 0.6577], ["Al", 0.3165, 0.9441, 0.6735], ["Ga", 0.7098, 0.0756, 0.8347], ["Al", 0.5923, 0.3769, 0.6878], ["O", 0.0309, 0.31, 0.7543], ["Al", 0.3132, 0.9376, 0.7709], ["O", 0.9146, 0.3547, 0.8064], ["O", 0.9442, 0.5263, 0.75], ["O", 0.6372, 0.0026, 0.6966], ["Ga", 0.7129, 0.202, 0.6766], ["O", 0.1991, 0.8444, 0.9624], ["O", 0.8183, 0.4896, 0.9091], ["Al", 0.2304, 0.8707, 0.8905], ["O", 0.291, 0.0615, 0.6916], ["O", 0.1676, 0.8352, 0.6514], ["O", 0.3709, 0.0289, 0.8745], ["Ga", 0.5254, 0.0358, 0.8976], ["O", 0.4812, 0.9449, 0.7543], ["O", 0.35, 0.8348, 0.6971], ["Al", 0.4845, 0.2821, 0.9406], ["O", 0.0905, 0.8388, 0.8639], ["Al", 0.992, 0.5406, 0.8925], ["Al", 0.8976, 0.9791, 0.7961], ["Ga", 0.6037, 0.0879, 0.7292], ["O", 0.8615, 0.4237, 0.8597], ["O", 0.8117, 0.1416, 0.6536], ["O", 0.0165, 0.9592, 0.9613], ["Ga", 0.5676, 0.2539, 0.8252], ["O", 0.5694, 0.5086, 0.6599], ["O", 0.0215, 0.5324, 0.6531], ["O", 0.6546, 0.3656, 0.9619], ["O", 0.6913, 0.8409, 0.7498], ["O", 0.7423, 0.5331, 0.7032], ["Al", 0.8139, 0.9918, 0.6742], ["O", 0.6573, 0.8635, 0.6536], ["O", 0.0317, 0.7011, 0.7019], ["Ga", 0.1546, 0.1814, 0.6702], ["O", 0.1872, 0.776, 0.7512], ["O", 0.8381, 0.6607, 0.9613], ["O", 0.9957, 0.6447, 0.8082], ["Al", 0.2669, 0.5314, 0.8686], ["O", 0.335, 0.1093, 0.7529], ["O", 0.9876, 0.0608, 0.8821], ["O", 0.8464, 0.8101, 0.9088], ["O", 0.7068, 0.4342, 0.8124], ["O", 0.1117, 0.5456, 0.8654], ["O", 0.4456, 0.2958, 0.8057], ["Al", 0.3387, 0.6947, 0.811], ["Al", 0.4423, 0.4827, 0.7421], ["Al", 0.8796, 0.4819, 0.8207], ["O", 0.686, 0.9051, 0.8506], ["Al", 0.4991, 0.8539, 0.6714], ["Al", 0.8158, 0.4982, 0.947], ["O", 0.4708, 0.988, 0.6526]]}, "structure_after_r2scan": {"lattice_angstrom": [[9.567, 5.524, 0.0], [-9.567, 5.524, 0.0], [0.0, 0.0, 45.695]], "sites_fractional": [["Ga", 0.0035, 0.5047, 0.6119], ["Ga", 0.1706, 0.84, 0.6105], ["Ga", 0.9988, 0.005, 0.6136], ["Ga", 0.1666, 0.3378, 0.6166], ["Ga", 0.3406, 0.6729, 0.6165], ["Ga", 0.3317, 0.1807, 0.6135], ["Ga", 0.5039, 0.4984, 0.62], ["Ga", 0.6615, 0.8389, 0.6138], ["Ga", 0.4971, 0.0046, 0.6123], ["Ga", 0.6671, 0.3355, 0.6154], ["Ga", 0.8352, 0.6712, 0.6109], ["Ga", 0.8317, 0.1661, 0.6136], ["N", 0.1723, 0.6712, 0.5995], ["N", 0.3332, 0.0119, 0.5996], ["N", 0.1608, 0.1714, 0.5992], ["N", 0.3376, 0.5013, 0.6031], ["N", 0.4988, 0.8393, 0.5986], ["N", 0.5057, 0.3406, 0.6005], ["N", 0.6643, 0.6698, 0.6018], ["N", 0.8316, 0.0006, 0.5994], ["N", 0.6669, 0.1703, 0.6001], ["N", 0.8338, 0.5014, 0.5998], ["N", 0.0021, 0.8402, 0.599], ["N", 0.9997, 0.3356, 0.6005], ["Ga", 0.1686, 0.667, 0.557], ["Ga", 0.334, 0.0026, 0.5569], ["Ga", 0.1655, 0.1675, 0.5572], ["Ga", 0.3345, 0.4999, 0.5592], ["Ga", 0.4995, 0.8335, 0.5569], ["Ga", 0.5014, 0.3354, 0.558], ["Ga", 0.6644, 0.6663, 0.5582], ["Ga", 0.833, 0.9998, 0.5571], ["Ga", 0.6669, 0.1675, 0.5574], ["Ga", 0.8327, 0.499, 0.5571], ["Ga", 0.0003, 0.8351, 0.5565], ["Ga", 0.0006, 0.3331, 0.5575], ["N", 0.0, 0.5, 0.5432], ["N", 0.1667, 0.8333, 0.5432], ["N", 0.0, 0.0, 0.5432], ["N", 0.1667, 0.3333, 0.5432], ["N", 0.3333, 0.6667, 0.5432], ["N", 0.3333, 0.1667, 0.5432], ["N", 0.5, 0.5, 0.5432], ["N", 0.6667, 0.8333, 0.5432], ["N", 0.5, 0.0, 0.5432], ["N", 0.6667, 0.3333, 0.5432], ["N", 0.8333, 0.6667, 0.5432], ["N", 0.8333, 0.1667, 0.5432], ["Ga", 0.0, 0.5, 0.5003], ["Ga", 0.1667, 0.8333, 0.5003], ["Ga", 0.0, 0.0, 0.5003], ["Ga", 0.1667, 0.3333, 0.5003], ["Ga", 0.3333, 0.6667, 0.5003], ["Ga", 0.3333, 0.1667, 0.5003], ["Ga", 0.5, 0.5, 0.5003], ["Ga", 0.6667, 0.8333, 0.5003], ["Ga", 0.5, 0.0, 0.5003], ["Ga", 0.6667, 0.3333, 0.5003], ["Ga", 0.8333, 0.6667, 0.5003], ["Ga", 0.8333, 0.1667, 0.5003], ["N", 0.1667, 0.6667, 0.4863], ["N", 0.3333, 1.0, 0.4863], ["N", 0.1667, 0.1667, 0.4863], ["N", 0.3333, 0.5, 0.4863], ["N", 0.5, 0.8333, 0.4863], ["N", 0.5, 0.3333, 0.4863], ["N", 0.6667, 0.6667, 0.4863], ["N", 0.8333, 1.0, 0.4863], ["N", 0.6667, 0.1667, 0.4863], ["N", 0.8333, 0.5, 0.4863], ["N", 0.0, 0.8333, 0.4863], ["N", 1.0, 0.3333, 0.4863], ["Ga", 0.1667, 0.6667, 0.4435], ["Ga", 0.3333, 1.0, 0.4435], ["Ga", 0.1667, 0.1667, 0.4435], ["Ga", 0.3333, 0.5, 0.4435], ["Ga", 0.5, 0.8333, 0.4435], ["Ga", 0.5, 0.3333, 0.4435], ["Ga", 0.6667, 0.6667, 0.4435], ["Ga", 0.8333, 1.0, 0.4435], ["Ga", 0.6667, 0.1667, 0.4435], ["Ga", 0.8333, 0.5, 0.4435], ["Ga", 0.0, 0.8333, 0.4435], ["Ga", 1.0, 0.3333, 0.4435], ["N", 0.0, 0.5, 0.4295], ["N", 0.1667, 0.8333, 0.4295], ["N", 0.0, 0.0, 0.4295], ["N", 0.1667, 0.3333, 0.4295], ["N", 0.3333, 0.6667, 0.4295], ["N", 0.3333, 0.1667, 0.4295], ["N", 0.5, 0.5, 0.4295], ["N", 0.6667, 0.8333, 0.4295], ["N", 0.5, 0.0, 0.4295], ["N", 0.6667, 0.3333, 0.4295], ["N", 0.8333, 0.6667, 0.4295], ["N", 0.8333, 0.1667, 0.4295], ["Ga", 0.0, 0.5, 0.3867], ["Ga", 0.1667, 0.8333, 0.3867], ["Ga", 0.0, 0.0, 0.3867], ["Ga", 0.1667, 0.3333, 0.3867], ["Ga", 0.3333, 0.6667, 0.3867], ["Ga", 0.3333, 0.1667, 0.3867], ["Ga", 0.5, 0.5, 0.3867], ["Ga", 0.6667, 0.8333, 0.3867], ["Ga", 0.5, 0.0, 0.3867], ["Ga", 0.6667, 0.3333, 0.3867], ["Ga", 0.8333, 0.6667, 0.3867], ["Ga", 0.8333, 0.1667, 0.3867], ["N", 0.1667, 0.6667, 0.3727], ["N", 0.3333, 1.0, 0.3727], ["N", 0.1667, 0.1667, 0.3727], ["N", 0.3333, 0.5, 0.3727], ["N", 0.5, 0.8333, 0.3727], ["N", 0.5, 0.3333, 0.3727], ["N", 0.6667, 0.6667, 0.3727], ["N", 0.8333, 1.0, 0.3727], ["N", 0.6667, 0.1667, 0.3727], ["N", 0.8333, 0.5, 0.3727], ["N", 0.0, 0.8333, 0.3727], ["N", 1.0, 0.3333, 0.3727], ["H", 0.3333, 1.0, 0.3503], ["H", 0.1667, 0.1667, 0.3503], ["H", 0.3333, 0.5, 0.3503], ["H", 0.5, 0.8333, 0.3503], ["H", 0.6667, 0.6667, 0.3503], ["H", 0.6667, 0.1667, 0.3503], ["H", 0.8333, 0.5, 0.3503], ["H", 0.0, 0.8333, 0.3503], ["H", 1.0, 0.3333, 0.3503], ["Ga", 0.997, 0.4951, 0.0009], ["Ga", 0.1697, 0.8265, 0.0021], ["Ga", 0.0002, 0.9948, 0.0009], ["Ga", 0.1676, 0.3316, 0.9972], ["Ga", 0.3305, 0.6618, 0.9984], ["Ga", 0.3351, 0.1603, 0.0019], ["Ga", 0.4924, 0.4874, 0.9967], ["Ga", 0.6671, 0.8289, 0.0001], ["Ga", 0.5055, 0.9949, 0.9988], ["Ga", 0.6632, 0.3301, 0.0012], ["Ga", 0.8332, 0.6621, 0.0024], ["Ga", 0.8349, 0.1648, 0.0005], ["N", 0.1634, 0.6589, 0.0148], ["N", 0.3383, 0.9948, 0.0147], ["N", 0.1669, 0.1645, 0.0128], ["N", 0.3324, 0.4952, 0.0125], ["N", 0.4997, 0.8254, 0.0139], ["N", 0.4971, 0.3289, 0.0148], ["N", 0.6611, 0.6578, 0.0125], ["N", 0.8346, 0.9971, 0.0143], ["N", 0.6691, 0.1665, 0.014], ["N", 0.8313, 0.4957, 0.015], ["N", 0.0016, 0.8289, 0.0151], ["N", 0.0027, 0.3305, 0.0135], ["Ga", 0.1666, 0.6655, 0.0571], ["Ga", 0.3349, 0.9995, 0.0571], ["Ga", 0.1666, 0.1673, 0.0563], ["Ga", 0.3334, 0.4995, 0.0556], ["Ga", 0.4995, 0.8321, 0.0564], ["Ga", 0.4998, 0.3337, 0.057], ["Ga", 0.6645, 0.6649, 0.0562], ["Ga", 0.8334, 0.9997, 0.057], ["Ga", 0.6666, 0.1665, 0.0567], ["Ga", 0.8332, 0.4993, 0.0574], ["Ga", 0.0005, 0.833, 0.0574], ["Ga", 0.001, 0.333, 0.0565], ["N", 0.0, 0.5, 0.0708], ["N", 0.1667, 0.8333, 0.0708], ["N", 0.0, 0.0, 0.0708], ["N", 0.1667, 0.3333, 0.0708], ["N", 0.3333, 0.6667, 0.0708], ["N", 0.3333, 0.1667, 0.0708], ["N", 0.5, 0.5, 0.0708], ["N", 0.6667, 0.8333, 0.0708], ["N", 0.5, 0.0, 0.0708], ["N", 0.6667, 0.3333, 0.0708], ["N", 0.8333, 0.6667, 0.0708], ["N", 0.8333, 0.1667, 0.0708], ["Ga", 0.0, 0.5, 0.1137], ["Ga", 0.1667, 0.8333, 0.1137], ["Ga", 0.0, 0.0, 0.1137], ["Ga", 0.1667, 0.3333, 0.1137], ["Ga", 0.3333, 0.6667, 0.1137], ["Ga", 0.3333, 0.1667, 0.1137], ["Ga", 0.5, 0.5, 0.1137], ["Ga", 0.6667, 0.8333, 0.1137], ["Ga", 0.5, 0.0, 0.1137], ["Ga", 0.6667, 0.3333, 0.1137], ["Ga", 0.8333, 0.6667, 0.1137], ["Ga", 0.8333, 0.1667, 0.1137], ["N", 0.1667, 0.6667, 0.1277], ["N", 0.3333, 1.0, 0.1277], ["N", 0.1667, 0.1667, 0.1277], ["N", 0.3333, 0.5, 0.1277], ["N", 0.5, 0.8333, 0.1277], ["N", 0.5, 0.3333, 0.1277], ["N", 0.6667, 0.6667, 0.1277], ["N", 0.8333, 1.0, 0.1277], ["N", 0.6667, 0.1667, 0.1277], ["N", 0.8333, 0.5, 0.1277], ["N", 0.0, 0.8333, 0.1277], ["N", 1.0, 0.3333, 0.1277], ["Ga", 0.1667, 0.6667, 0.1705], ["Ga", 0.3333, 1.0, 0.1705], ["Ga", 0.1667, 0.1667, 0.1705], ["Ga", 0.3333, 0.5, 0.1705], ["Ga", 0.5, 0.8333, 0.1705], ["Ga", 0.5, 0.3333, 0.1705], ["Ga", 0.6667, 0.6667, 0.1705], ["Ga", 0.8333, 1.0, 0.1705], ["Ga", 0.6667, 0.1667, 0.1705], ["Ga", 0.8333, 0.5, 0.1705], ["Ga", 0.0, 0.8333, 0.1705], ["Ga", 1.0, 0.3333, 0.1705], ["N", 0.0, 0.5, 0.1845], ["N", 0.1667, 0.8333, 0.1845], ["N", 0.0, 0.0, 0.1845], ["N", 0.1667, 0.3333, 0.1845], ["N", 0.3333, 0.6667, 0.1845], ["N", 0.3333, 0.1667, 0.1845], ["N", 0.5, 0.5, 0.1845], ["N", 0.6667, 0.8333, 0.1845], ["N", 0.5, 0.0, 0.1845], ["N", 0.6667, 0.3333, 0.1845], ["N", 0.8333, 0.6667, 0.1845], ["N", 0.8333, 0.1667, 0.1845], ["Ga", 0.0, 0.5, 0.2274], ["Ga", 0.1667, 0.8333, 0.2274], ["Ga", 0.0, 0.0, 0.2274], ["Ga", 0.1667, 0.3333, 0.2274], ["Ga", 0.3333, 0.6667, 0.2274], ["Ga", 0.3333, 0.1667, 0.2274], ["Ga", 0.5, 0.5, 0.2274], ["Ga", 0.6667, 0.8333, 0.2274], ["Ga", 0.5, 0.0, 0.2274], ["Ga", 0.6667, 0.3333, 0.2274], ["Ga", 0.8333, 0.6667, 0.2274], ["Ga", 0.8333, 0.1667, 0.2274], ["N", 0.1667, 0.6667, 0.2414], ["N", 0.3333, 1.0, 0.2414], ["N", 0.1667, 0.1667, 0.2414], ["N", 0.3333, 0.5, 0.2414], ["N", 0.5, 0.8333, 0.2414], ["N", 0.5, 0.3333, 0.2414], ["N", 0.6667, 0.6667, 0.2414], ["N", 0.8333, 1.0, 0.2414], ["N", 0.6667, 0.1667, 0.2414], ["N", 0.8333, 0.5, 0.2414], ["N", 0.0, 0.8333, 0.2414], ["N", 1.0, 0.3333, 0.2414], ["H", 0.3333, 1.0, 0.2637], ["H", 0.1667, 0.1667, 0.2637], ["H", 0.3333, 0.5, 0.2637], ["H", 0.5, 0.8333, 0.2637], ["H", 0.6667, 0.6667, 0.2637], ["H", 0.6667, 0.1667, 0.2637], ["H", 0.8333, 0.5, 0.2637], ["H", 0.0, 0.8333, 0.2637], ["H", 1.0, 0.3333, 0.2637], ["O", 0.5836, 0.545, 0.7673], ["O", 0.4594, 0.3723, 0.7144], ["O", 0.2289, 0.1426, 0.8534], ["O", 0.4504, 0.4277, 0.9573], ["Al", 0.8075, 0.023, 0.8782], ["Al", 0.3683, 0.1891, 0.8778], ["Al", 0.2514, 0.7432, 0.9373], ["O", 0.7647, 0.2342, 0.7503], ["Ga", 0.1461, 0.9627, 0.8326], ["Ga", 0.7294, 0.658, 0.6761], ["Al", 0.3329, 0.1859, 0.7181], ["O", 0.3209, 0.2519, 0.6489], ["Al", 0.8447, 0.8987, 0.728], ["Al", 0.1101, 0.6575, 0.7815], ["Al", 0.7193, 0.7183, 0.7675], ["O", 0.2977, 0.6493, 0.9598], ["O", 0.6427, 0.1367, 0.8671], ["Al", 0.1662, 0.3784, 0.7813], ["O", 0.6957, 0.005, 0.9079], ["O", 0.5837, 0.2218, 0.7059], ["Al", 0.6105, 0.7542, 0.8252], ["O", 0.8721, 0.6832, 0.6508], ["O", 0.5056, 0.7674, 0.7953], ["Al", 0.8916, 0.6234, 0.7275], ["Al", 0.9369, 0.381, 0.7334], ["Ga", 0.69, 0.3216, 0.8843], ["Ga", 0.0024, 0.9107, 0.8889], ["O", 0.2392, 0.0115, 0.7986], ["O", 0.1505, 0.3338, 0.9556], ["O", 0.8802, 0.1701, 0.8523], ["Ga", 0.2772, 0.1916, 0.7846], ["O", 0.559, 0.2065, 0.915], ["O", 0.3666, 0.2809, 0.9107], ["Al", 0.1813, 0.9851, 0.9485], ["O", 0.1639, 0.9651, 0.9116], ["O", 0.1225, 0.5076, 0.7108], ["Ga", 0.9866, 0.328, 0.9414], ["O", 0.1144, 0.6879, 0.9098], ["O", 0.895, 0.0629, 0.7089], ["O", 0.7952, 0.8271, 0.6921], ["Ga", 0.1986, 0.6964, 0.7163], ["Al", 0.5136, 0.8002, 0.7565], ["O", 0.766, 0.8051, 0.8007], ["O", 0.3026, 0.517, 0.9028], ["Al", 0.7004, 0.0002, 0.9456], ["Al", 0.0485, 0.419, 0.6773], ["O", 0.367, 0.8667, 0.9114], ["Al", 0.8486, 0.8148, 0.9454], ["O", 0.3735, 0.6587, 0.8451], ["O", 0.5545, 0.99, 0.9615], ["O", 0.1968, 0.5486, 0.7898], ["O", 0.1819, 0.209, 0.7109], ["O", 0.8492, 0.1596, 0.9594], ["Al", 0.7978, 0.2227, 0.7872], ["O", 0.8047, 0.0743, 0.7978], ["O", 0.1393, 0.2318, 0.8029], ["O", 0.9679, 0.3617, 0.9043], ["O", 0.2982, 0.3615, 0.762], ["O", 0.6628, 0.319, 0.6562], ["Ga", 0.0347, 0.1693, 0.7347], ["Al", 0.5681, 0.4769, 0.8037], ["Al", 0.0854, 0.1705, 0.8446], ["O", 0.9926, 0.0344, 0.6543], ["Ga", 0.3141, 0.4075, 0.9291], ["O", 0.9972, 0.9966, 0.8263], ["O", 0.4234, 0.6393, 0.7378], ["O", 0.3836, 0.6979, 0.6546], ["O", 0.3352, 0.1374, 0.9612], ["O", 0.5668, 0.5841, 0.8296], ["O", 0.1417, 0.3484, 0.8526], ["O", 0.8848, 0.3236, 0.6968], ["O", 0.2774, 0.8054, 0.7999], ["Al", 0.0192, 0.6839, 0.6647], ["O", 0.723, 0.8577, 0.96], ["O", 0.8565, 0.7461, 0.744], ["Al", 0.9811, 0.3574, 0.8503], ["O", 0.5371, 0.3059, 0.8617], ["O", 0.9682, 0.012, 0.7586], ["O", 0.6298, 0.1523, 0.8076], ["O", 0.948, 0.4631, 0.961], ["O", 0.1243, 0.3338, 0.6578], ["Al", 0.3143, 0.946, 0.6737], ["Ga", 0.7, 0.0711, 0.8338], ["Al", 0.5929, 0.3796, 0.6878], ["O", 0.0267, 0.3101, 0.7548], ["Al", 0.3109, 0.9375, 0.771], ["O", 0.9185, 0.3618, 0.8105], ["O", 0.9464, 0.5296, 0.7505], ["O", 0.6313, 0.0106, 0.6974], ["Ga", 0.7094, 0.1987, 0.6774], ["O", 0.1943, 0.8404, 0.9616], ["O", 0.813, 0.4837, 0.9089], ["Al", 0.2236, 0.8651, 0.8898], ["O", 0.2852, 0.0663, 0.69], ["O", 0.1678, 0.8344, 0.6514], ["O", 0.3642, 0.0238, 0.8737], ["Ga", 0.5192, 0.0319, 0.8973], ["O", 0.4793, 0.9492, 0.7548], ["O", 0.3478, 0.8366, 0.6969], ["Al", 0.48, 0.2799, 0.9402], ["O", 0.0855, 0.8377, 0.8631], ["Al", 0.9863, 0.5263, 0.8921], ["Al", 0.8983, 0.9842, 0.7954], ["Ga", 0.6016, 0.0967, 0.7306], ["O", 0.8502, 0.4249, 0.8587], ["O", 0.8156, 0.1458, 0.6537], ["O", 0.0137, 0.9574, 0.9609], ["Ga", 0.564, 0.2572, 0.8247], ["O", 0.5741, 0.51, 0.6595], ["O", 0.0225, 0.5311, 0.653], ["O", 0.6506, 0.3625, 0.9614], ["O", 0.6858, 0.8399, 0.7479], ["O", 0.7447, 0.534, 0.7032], ["Al", 0.823, 0.996, 0.6728], ["O", 0.66, 0.8728, 0.6536], ["O", 0.0327, 0.7001, 0.7021], ["Ga", 0.1607, 0.1835, 0.6703], ["O", 0.1872, 0.7771, 0.7509], ["O", 0.8349, 0.658, 0.961], ["O", 0.991, 0.6504, 0.8067], ["Al", 0.2522, 0.523, 0.8672], ["O", 0.3314, 0.1086, 0.752], ["O", 0.9825, 0.0603, 0.881], ["O", 0.844, 0.8051, 0.9085], ["O", 0.7025, 0.4356, 0.8102], ["O", 0.0995, 0.5408, 0.8622], ["O", 0.4426, 0.2964, 0.8043], ["Al", 0.3352, 0.6931, 0.8109], ["Al", 0.4385, 0.4876, 0.7407], ["Al", 0.8731, 0.494, 0.8211], ["O", 0.682, 0.9051, 0.8497], ["Al", 0.5003, 0.8597, 0.6718], ["Al", 0.8128, 0.4952, 0.9466], ["O", 0.4686, 0.9904, 0.6525]]}, "definitions": "The barrier for holes is the channel's valence edge less the insulator's, and that for electrons is the insulator's conduction edge less the channel's. By our own rule, the glass's valence edge passes over one filled level for every 20 anions, which in oxides usually puts it 0.2 to 0.7 eV under the highest, and with nitrogen can put it further. Its conduction edge passes over up to as many empty levels that are spread over fewer than ten atoms.", "run_times": ["r²SCAN and HSE06 on the channel's crystal (4 atoms): 11 s on 16 vCPUs (Intel Xeon).", "melt, quench and vibrations of the glass with PET-MAD, 6 runs (125 atoms): 1,809 to 3,033 s each on 4 vCPUs (AMD EPYC, Intel Xeon).", "r²SCAN relaxation of the glass in the DFT code, 6 runs (125 atoms): 130 to 569 s each on 16 vCPUs (AMD EPYC).", "levels of the glass in the DFT code, once with HSE06 and twice with dielectric-dependent PBE0, 6 runs (125 atoms): 205 to 572 s each on 16 vCPUs (AMD EPYC, Intel Xeon).", "melt and quench of the insulator on the channel with PET-MAD, 10 runs (302 atoms): 811 to 1,834 s each on 16 vCPUs (AMD EPYC, Intel Xeon).", "r²SCAN relaxation of the stack in the DFT code, 10 runs (392 atoms): 321 to 661 s each on 16 vCPUs (AMD EPYC, Intel Xeon)."]}